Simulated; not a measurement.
{"material": "amorphous SiO₂/largely crystalline HfO₂ with an oxide layer of 50% Dy and 50% Nb", "family": "dipole layers between amorphous silica and largely crystalline hafnia", "design": {"dopant": "Dy", "codopant": "Nb", "share": 50}, "added_cations_1e14_per_cm2": {"Dy": 3.63, "Nb": 3.63}, "method": "Learned potentials made this structure. NEP89 quenched the two films, and PET-MAD relaxed them, and then, with every mass set to 25 u, melted the middle of the stack at 5000 K, held it at 3200 K for 4.5 ps, cooled it to 1400 K in 9 ps and then to 100 K, and relaxed it. r²SCAN in our DFT code at 500 eV (PAW, Γ point, dipole correction) then relaxed it for up to 12 steps, towards 0.12 eV/Å. Atoms tagged 0 stayed where the potentials put them, and those tagged 2 moved as one body. The undoped stacks' and crystalline oxides' values were calculated beforehand in our DFT code, with the same PAW files. A threshold shift is the vacuum step of a blank, which is the same stack with a layer of HfO₂, less this stack's. The learned potential is poor for open 4f shells, so it melted Y in place of Dy, and only the DFT relaxation tells the two apart. There Dy is trivalent, with its 4f electrons held in the core, so their levels are left out of the gap.", "check_against_measurements": "This method missed its check: for six elements, differences between mean shifts were 0.32 V off, where 0.25 was allowed and predicting no change gives 0.44. That supports a large change's direction, and not its size. The other quantities are unchecked. Measured with Dy alone, in other stacks: about −0.25 V from a 1 nm cap, of which an unknown share reached the interface (Van Elshocht et al., Journal of Vacuum Science and Technology B 27, 209, 2009). No measured shift was compared for Nb.", "limits": "There is no silicon channel, gate metal or fixed charge, and the layer was put at the interface by hand. The potentials have no explicit long-range electrostatics. PET-MAD's energies favour large dipoles more than r²SCAN's do, so it probably exaggerates differences between layers. The slab's free faces can set its gap. The melt's height is fixed by an assumed volume for each oxide, which the added thickness mostly repeats.", "note": "This is one small glass. Its step scatters from glass to glass by 0.6 to 1.2 V, depending on the layer, so only the mean of many is a prediction. A state's shares are as our DFT code divides it among the atoms, and another division would give other shares.", "caution": "Some of these results are doubtful; see the notes after them.", "zero_of_the_shifts": "The blank only adds HfO₂ to HfO₂, which should shift nothing, yet its vacuum step lies 0.26 ± 0.05 V from that of the stack with no layer, for an unknown cause. So the zero of these shifts is unsure by about that much, and those from the blank were mostly more negative than the measured ones.", "threshold_shift_of_all_cells_V": {"mean": -0.308, "standard_error": 0.074, "cells": 126, "mean_from_the_stack_with_no_layer": -0.041}, "r2SCAN": {"vacuum_step_hafnia_less_silica_eV": -2.173, "slab_gap_eV": 3.367, "highest_filled_state_shares": {"Si": 0.02, "O": 0.94, "Hf": 0.0, "Dy": 0.0, "Nb": 0.04}, "lowest_empty_state_shares": {"Si": 0.0, "O": 0.32, "Hf": 0.08, "Dy": 0.01, "Nb": 0.59}, "threshold_shift_V": 0.26, "largest_force_left_eV_per_angstrom": 0.115, "dopants": {"Dy": {"effective_coordination_number": 5.59, "oxygen_bond_angstrom": 2.28, "share_of_its_oxygens_on_Si": 0.43, "share_of_its_oxygens_on_Hf": 0.52}, "Nb": {"effective_coordination_number": 4.23, "oxygen_bond_angstrom": 1.894, "share_of_its_oxygens_on_Si": 0.33, "share_of_its_oxygens_on_Hf": 0.33}}, "Si_O_Si_bridges": 41, "oxygens_on_one_Si": 14, "O_O_bonds": 0}, "structure_from_the_learned_potentials": {"cell_angstrom": [10.5, 10.5, 29.0], "elements": "Si Si O O O O Si Si O Si Si Si O O Si O O O O O Si Si Si O Si Si O O Si Si O Si O O O O O Si Si O O O O O O O O O O O Si O Si O O O Si O O O Si O O O O O O O O Si Si O O O O O O O O Hf Hf O Hf Hf O O Hf O O Hf Hf O O O Hf O O O O O O O Hf O O Hf Hf Hf Hf O O Hf Hf O O O Hf Hf O O O O O O Hf O O Hf Hf O O O O Hf O O Hf O O O Hf O Hf O O O Dy O O O O O Nb O Dy O Nb O O O O Nb Nb Dy Dy O O O", "tags": "010100010111011111010101011000001110111100011011101101011010000110011010122222112222222112211212121211111112222112212221112122121212211111221111111111111111111111111111", "positions_angstrom": [[0.085, 1.847, 6.095], [0.919, 7.94, 8.971], [5.733, 1.923, 8.758], [1.561, 2.243, 11.505], [9.48, 2.924, 5.464], [9.494, 8.159, 6.035], [8.336, 3.964, 6.091], [9.86, 8.471, 11.383], [6.788, 7.422, 5.805], [8.803, 3.1, 14.251], [6.87, 1.926, 9.875], [1.895, 6.622, 15.227], [6.843, 3.628, 5.516], [9.782, 3.307, 10.062], [5.459, 7.522, 10.993], [8.398, 4.567, 14.802], [6.161, 6.048, 11.002], [8.947, 9.832, 11.215], [8.656, 5.58, 5.987], [3.439, 10.124, 15.799], [0.212, 9.227, 6.386], [7.254, 4.883, 10.78], [4.4, 2.756, 8.363], [2.438, 6.663, 13.682], [8.275, 7.118, 6.467], [8.917, 6.637, 9.275], [0.727, 8.507, 10.484], [4.267, 8.167, 5.024], [3.259, 9.254, 5.774], [3.869, 7.798, 8.142], [1.657, 8.867, 5.663], [5.261, 3.991, 5.777], [8.396, 4.767, 11.94], [10.11, 8.142, 12.909], [7.77, 5.815, 18.237], [4.216, 2.88, 5.152], [0.697, 5.634, 15.593], [7.417, 10.009, 11.697], [3.662, 6.008, 12.797], [3.73, 3.115, 9.765], [1.594, 2.156, 5.546], [10.28, 0.24, 5.899], [2.362, 7.375, 8.57], [4.738, 7.849, 9.563], [8.872, 7.374, 10.693], [8.092, 7.309, 8.087], [8.269, 1.599, 9.124], [9.783, 2.956, 12.913], [6.703, 3.386, 10.597], [3.715, 9.208, 7.345], [3.915, 0.995, 15.068], [6.475, 8.72, 11.389], [5.203, 6.975, 5.703], [4.468, 7.41, 12.33], [8.313, 3.641, 7.672], [7.554, 10.202, 13.347], [6.961, 0.769, 14.434], [0.012, 2.103, 7.697], [10.447, 6.65, 8.766], [4.516, 6.73, 7.143], [3.172, 1.799, 5.823], [5.078, 5.465, 5.077], [3.427, 1.845, 7.434], [4.604, 5.343, 13.938], [8.117, 5.273, 9.481], [3.462, 0.288, 5.267], [4.916, 3.97, 7.39], [3.224, 6.222, 16.109], [6.712, 0.805, 11.048], [9.313, 2.744, 8.565], [9.789, 3.999, 11.556], [0.502, 9.185, 8.005], [2.842, 2.448, 20.182], [4.269, 4.276, 22.163], [1.793, 2.52, 23.921], [4.602, 6.025, 23.975], [9.852, 2.518, 23.976], [1.793, 6.023, 23.922], [9.922, 1.27, 18.594], [9.462, 4.652, 19.372], [3.159, 9.522, 22.448], [7.042, 9.524, 23.92], [5.747, 7.771, 23.55], [0.495, 4.268, 23.551], [4.269, 0.773, 22.164], [1.741, 7.773, 21.962], [0.494, 7.769, 23.549], [0.28, 0.397, 13.831], [8.105, 9.58, 20.381], [0.498, 0.769, 23.551], [8.41, 9.521, 22.448], [7.459, 2.259, 13.998], [5.718, 6.346, 19.635], [9.522, 0.77, 22.163], [1.947, 9.5, 17.04], [6.992, 7.769, 21.963], [6.176, 6.099, 15.931], [1.793, 9.521, 23.921], [8.787, 7.247, 15.747], [7.043, 6.024, 23.922], [6.474, 3.686, 17.264], [2.215, 7.991, 18.302], [6.212, 4.308, 19.203], [0.381, 3.249, 19.939], [4.206, 4.175, 18.498], [1.052, 7.825, 19.96], [2.17, 4.404, 19.65], [3.158, 6.025, 22.448], [5.744, 0.772, 23.55], [4.601, 9.522, 23.975], [7.039, 2.521, 23.92], [4.152, 7.778, 19.382], [9.302, 9.792, 18.619], [9.852, 6.019, 23.973], [1.742, 4.272, 21.965], [5.018, 0.402, 18.1], [8.408, 2.519, 22.449], [8.409, 6.02, 22.448], [4.599, 2.525, 23.976], [7.475, 0.454, 18.404], [1.921, 3.586, 17.741], [0.456, 9.815, 19.912], [9.519, 4.268, 22.164], [2.236, 0.757, 18.22], [3.159, 2.524, 22.448], [6.991, 0.771, 21.964], [6.203, 9.012, 15.394], [5.744, 4.273, 23.552], [1.042, 1.271, 19.81], [6.989, 4.273, 21.965], [8.398, 5.947, 20.486], [1.742, 0.774, 21.963], [9.52, 7.771, 22.161], [7.45, 7.542, 19.691], [5.5, 2.302, 19.724], [3.043, 6.204, 20.283], [6.305, 0.417, 19.983], [2.995, 1.196, 13.77], [4.27, 7.774, 22.162], [9.852, 9.519, 23.975], [3.886, 2.068, 18.338], [0.671, 5.789, 19.523], [0.666, 3.793, 16.234], [4.783, 8.245, 17.409], [3.287, 5.216, 11.485], [5.742, 8.996, 19.803], [4.755, 7.532, 15.051], [9.491, 4.271, 17.365], [7.987, 3.258, 19.557], [3.067, 9.153, 20.374], [1.568, 3.202, 14.571], [9.642, 2.476, 15.518], [1.278, 1.829, 13.294], [3.967, 2.232, 16.175], [9.87, 9.049, 14.747], [1.454, 8.172, 15.489], [6.184, 9.574, 17.14], [0.644, 4.807, 11.645], [5.368, 0.856, 14.402], [1.574, 4.447, 8.974], [9.65, 7.845, 19.187], [7.994, 5.761, 16.295], [2.14, 3.966, 10.508], [4.632, 4.436, 16.038], [8.254, 2.252, 17.377], [7.501, 0.539, 15.953], [7.605, 8.544, 17.836], [10.48, 9.739, 16.904]]}, "structure_after_r2SCAN": {"cell_angstrom": [10.5, 10.5, 29.0], "elements": "Si Si O O O O Si Si O Si Si Si O O Si O O O O O Si Si Si O Si Si O O Si Si O Si O O O O O Si Si O O O O O O O O O O O Si O Si O O O Si O O O Si O O O O O O O O Si Si O O O O O O O O Hf Hf O Hf Hf O O Hf O O Hf Hf O O O Hf O O O O O O O Hf O O Hf Hf Hf Hf O O Hf Hf O O O Hf Hf O O O O O O Hf O O Hf Hf O O O O Hf O O Hf O O O Hf O Hf O O O Dy O O O O O Nb O Dy O Nb O O O O Nb Nb Dy Dy O O O", "tags": "010100010111011111010101011000001110111100011011101101011010000110011010122222112222222112211212121211111112222112212221112122121212211111221111111111111111111111111111", "positions_angstrom": [[0.085, 1.847, 6.095], [0.923, 7.936, 8.956], [5.733, 1.923, 8.758], [1.528, 2.382, 11.318], [9.48, 2.924, 5.464], [9.494, 8.159, 6.035], [8.336, 3.964, 6.091], [9.874, 8.469, 11.336], [6.788, 7.422, 5.805], [8.801, 3.243, 14.056], [6.861, 1.969, 9.876], [1.852, 6.831, 14.994], [6.843, 3.628, 5.516], [9.818, 3.382, 9.992], [5.495, 7.586, 10.948], [8.37, 4.701, 14.6], [6.178, 6.107, 10.981], [8.986, 9.842, 11.099], [8.656, 5.58, 5.987], [3.45, 10.308, 15.523], [0.212, 9.227, 6.386], [7.244, 4.923, 10.743], [4.4, 2.756, 8.363], [2.372, 6.828, 13.45], [8.275, 7.118, 6.467], [8.93, 6.634, 9.251], [0.754, 8.488, 10.473], [4.267, 8.167, 5.024], [3.259, 9.254, 5.774], [3.869, 7.798, 8.142], [1.657, 8.867, 5.663], [5.261, 3.991, 5.777], [8.409, 4.816, 11.878], [10.067, 8.169, 12.87], [7.721, 6.023, 18.004], [4.216, 2.88, 5.152], [0.702, 5.792, 15.374], [7.476, 10.05, 11.611], [3.591, 6.132, 12.607], [3.738, 3.172, 9.753], [1.594, 2.156, 5.546], [10.28, 0.24, 5.899], [2.362, 7.375, 8.57], [4.759, 7.894, 9.536], [8.883, 7.366, 10.669], [8.092, 7.309, 8.087], [8.277, 1.628, 9.168], [9.854, 3.082, 12.786], [6.676, 3.431, 10.584], [3.715, 9.208, 7.345], [3.955, 1.172, 14.79], [6.524, 8.767, 11.354], [5.203, 6.975, 5.703], [4.504, 7.522, 12.281], [8.313, 3.641, 7.672], [7.684, 10.292, 13.257], [6.978, 0.927, 14.209], [0.012, 2.103, 7.697], [10.455, 6.642, 8.744], [4.516, 6.73, 7.143], [3.172, 1.799, 5.823], [5.078, 5.465, 5.077], [3.427, 1.845, 7.434], [4.46, 5.361, 13.728], [8.11, 5.28, 9.442], [3.462, 0.288, 5.267], [4.916, 3.97, 7.39], [3.199, 6.475, 15.874], [6.721, 0.849, 11.048], [9.313, 2.744, 8.565], [9.825, 4.12, 11.445], [0.502, 9.185, 8.005], [2.821, 2.681, 19.92], [4.237, 4.523, 21.885], [1.76, 2.767, 23.643], [4.569, 6.272, 23.697], [9.819, 2.765, 23.698], [1.761, 6.27, 23.644], [9.898, 1.509, 18.342], [9.438, 4.885, 19.115], [3.126, 9.769, 22.17], [7.009, 9.771, 23.642], [5.714, 8.018, 23.272], [0.463, 4.515, 23.273], [4.237, 1.02, 21.886], [1.709, 8.02, 21.684], [0.462, 8.016, 23.272], [0.325, 0.507, 13.648], [8.076, 9.813, 20.121], [0.465, 1.016, 23.273], [8.377, 9.768, 22.17], [7.484, 2.391, 13.722], [5.689, 6.589, 19.374], [9.489, 1.017, 21.885], [1.916, 9.72, 16.739], [6.96, 8.016, 21.685], [6.132, 6.293, 15.631], [1.76, 9.768, 23.643], [8.785, 7.385, 15.563], [7.011, 6.271, 23.644], [6.457, 3.937, 17.015], [2.188, 8.254, 18.034], [6.177, 4.546, 18.955], [0.374, 3.487, 19.655], [4.182, 4.415, 18.254], [1.025, 8.049, 19.678], [2.157, 4.637, 19.369], [3.126, 6.272, 22.17], [5.712, 1.018, 23.272], [4.568, 9.768, 23.697], [7.007, 2.768, 23.642], [4.128, 8.024, 19.114], [9.291, 10.029, 18.368], [9.82, 6.266, 23.695], [1.709, 4.519, 21.687], [4.993, 0.624, 17.848], [8.376, 2.766, 22.171], [8.377, 6.267, 22.17], [4.566, 2.772, 23.698], [7.459, 0.677, 18.162], [1.951, 3.757, 17.467], [0.426, 10.048, 19.671], [9.487, 4.514, 21.886], [2.213, 0.971, 17.941], [3.127, 2.771, 22.17], [6.959, 1.018, 21.686], [6.219, 9.182, 15.169], [5.712, 4.52, 23.274], [1.027, 1.496, 19.525], [6.957, 4.52, 21.687], [8.398, 6.199, 20.221], [1.709, 1.021, 21.685], [9.488, 8.018, 21.883], [7.426, 7.782, 19.425], [5.476, 2.537, 19.445], [3.003, 6.453, 20.01], [6.277, 0.658, 19.711], [3.043, 1.398, 13.497], [4.238, 8.02, 21.884], [9.819, 9.766, 23.697], [3.855, 2.288, 18.061], [0.655, 6.013, 19.216], [0.639, 3.961, 16.007], [4.762, 8.464, 17.158], [3.258, 5.463, 11.218], [5.723, 9.237, 19.516], [4.726, 7.746, 14.788], [9.451, 4.488, 17.121], [7.97, 3.48, 19.334], [3.048, 9.403, 20.105], [1.575, 3.314, 14.409], [9.612, 2.616, 15.335], [1.288, 1.956, 13.099], [4.026, 2.408, 15.895], [9.74, 9.271, 14.574], [1.392, 8.37, 15.254], [6.165, 9.788, 16.9], [0.65, 4.976, 11.48], [5.392, 0.971, 14.101], [1.608, 4.471, 8.771], [9.631, 8.073, 18.916], [7.938, 5.921, 16.062], [2.143, 4.097, 10.342], [4.565, 4.652, 15.81], [8.206, 2.484, 17.152], [7.445, 0.76, 15.754], [7.597, 8.771, 17.585], [10.45, 9.976, 16.661]]}, "notes_on_the_results": {"known_limit": "Where our DFT code holds a lanthanide's 4f shell in the core, it uses pslibrary's PAW files with an added f projector. That projector was set by agreement with VASP, so a repeat in VASP isn't wholly independent. "}, "run_times": ["melt and quench of 2 cells with the learned potential PET-MAD, 64 runs (168 atoms): 1,987 to 5,715 s each on 4 vCPUs (AMD EPYC, Intel Xeon).", "r²SCAN relaxation in our DFT code, 127 runs (168 atoms): 121 to 622 s each on 16 vCPUs (AMD EPYC, Intel Xeon).", "HSE06 single point in our DFT code, 4 runs (168 atoms): 424 to 1,151 s each on 16 vCPUs (AMD EPYC, Intel Xeon)."]}